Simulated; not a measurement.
{"formula": "BiOTeSe2", "space_group": "P4/nmm", "property": "Bader charges", "method": {"name": "r²SCAN, with Bader's analysis of the density", "program": "our DFT code", "known_error": "In our tests on over 100 crystals, our DFT code's and VASP's mean charges of an element differed by 0.01 e in the median, and by about 0.3 e at most, in perchlorates, where our DFT code's match a calculation with all the electrons."}, "notes": ["Sites are numbered by element in the order of the structure's list, and are given only where an element's atoms differ by 0.05 e or more.", "A Bader charge is not an oxidation state: in a salt it's usually smaller, and in an alloy it also counts how the atoms share the space.", "Our own script averages the atoms' charges, and gives any maximum of the density on a bond between two like atoms of a non-metal or metalloid to those atoms.", "Electrons between the atoms, as in an electride, count as an atom's unless the density has a maximum there.", "The values leave out spin–orbit coupling."], "values": {"mean_charges_e": {"Bi": 1.77, "O": -1.23, "Te": 0.6, "Se": -0.57}, "charges_of_unlike_sites_e": {"Se1": -0.43, "Se2": -0.71}, "mean_basin_volumes_Å3": {"Bi": 19.8, "O": 12.7, "Te": 25.4, "Se": 28.7}}, "structure": {"origin_choice": 2, "cell": {"a": 4.075, "c": 13.865}, "sites": [["Bi", "2c", 0.25, 0.25, 0.0877], ["O", "2a", 0.75, 0.25, 0], ["Te", "2c", 0.25, 0.25, 0.6232], ["Se", "2c", 0.25, 0.25, 0.3887], ["Se", "2c", 0.25, 0.25, 0.8082]], "relaxed_in": "r²SCAN", "starting_structure": "a calculated one from the Alexandria database"}, "ground_state": {"method": "r²SCAN", "program": "our DFT code", "energy_above_hull_meV_per_atom": 38, "magnetic_order": "none"}, "run_times": {"this_property": ["Our DFT code, r²SCAN single point with Bader charges (10 atoms, 392 k-points): 27 s on 4 vCPUs (AMD EPYC)."]}}